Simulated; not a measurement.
{"formula": "Ag5SnSe5", "space_group": "C2/m", "property": "optical response and colour of a metal", "method": {"name": "r²SCAN", "program": "dft", "known_error": "In our tests on 21 metals, its reflectance near 633 nm missed the measured one by 4 percentage points in the median, but by 19 to 28 in copper, TiN and AuAl₂, and in an earlier test by 38 in VN."}, "notes": ["The spectrum is that of independent particles, without local fields or spin–orbit coupling. The free electrons' damping isn't calculated, but taken as 0.1 eV. The transitions between bands are smeared by 0.1 eV, and their lifetimes, which would smooth peaks and dips, are left out.", "A reflectance is a flat surface's at normal incidence, and the colour is that of its mirror reflection in daylight. They and ε are means over polarisations. The film is free-standing and has that mean ε, and the sunlight is AM1.5G. The sphere is far smaller than the wavelength, and a value for a range is a mean over photon energy. The dip is the lowest clear local minimum from 390 to 750 nm, and its place is only rough.", "r²SCAN puts the filled d bands of Ag too high, so any transitions from them begin too low, in a true metal by some tenths of an eV.", "The lowest plasmon is taken as the first energy at which ε₁ rises through zero with an ε₂ under 2, or under 5 if that zero is sharp. The strongest peak of energy loss can lie far higher. Over 8 eV ε₁ often grazes zero, so the plasmon can be many eV wide, and another zero could have counted. Its energy hasn't been tested against measurement."], "values": {"unscreened_plasma_energy_of_free_electrons_eV": 3.39, "least_unscreened_plasma_energy_over_polarisations_eV": 2.28, "polarisation_of_plasmon_and_onset": "in the direction in which the crystal conducts best", "lowest_plasmon_eV": 15.22, "interband_onset_eV": null, "reflectance_percent": {"450 nm": 32, "550 nm": 31, "633 nm": 29, "650 nm": 28}, "permittivity_at_633_nm": {"ε1": 5.2, "ε2": 6.3}, "dip_in_reflectance": {"wavelength_nm": 670, "reflectance_percent": 28}, "interband_ε2": {"0.5 eV": 21, "0.75 eV": 11, "1 eV": 8.3, "1.25 eV": 8.7, "1.5 eV": 8.5, "2 eV": 6.3, "3 eV": 8.7, "5 eV": 8.3}, "colour_CIELAB": {"L*": 62, "a*": 1, "b*": -2, "C*": 2}, "sunlight_absorbed_by_an_opaque_piece_percent": 60, "daylight_through_a_10_nm_film_percent": 50, "width_of_hyperbolic_range_eV": 0.0, "absorption_of_a_small_sphere_in_water_um2_per_um3": {"400 to 700 nm": 13, "700 to 1350 nm": 13}, "mean_interband_ε2_from_800_to_2500_nm": 10}, "structure": {"cell": {"a": 12.401, "b": 5.455, "c": 7.723, "beta": 107.48}, "sites": [["Ag", "2a", 0, 0, 0], ["Ag", "4i", 0.3348, 0, 0.6743], ["Ag", "4i", 0.3462, 0, 0.1565], ["Sn", "2c", 0, 0, 0.5], ["Se", "2d", 0, 0.5, 0.5], ["Se", "4i", 0.1544, 0, 0.3126], ["Se", "4i", 0.1675, 0, 0.8359]], "relaxed_in": "r²SCAN", "starting_structure": "a calculated one from the Alexandria database"}, "ground_state": {"method": "r²SCAN", "program": "dft", "energy_above_hull_meV_per_atom": 74, "magnetic_order": "none"}, "notes_on_the_results": {"notes": ["The free electrons' plasma energy is 3.39 eV (4.1 along b, 3.6 at 12° from c and 2.3 at 29° from a). The plasmon is given for light polarised in the direction in which the crystal conducts best. That polarisation's ε₁ first rises through zero at 1.47 eV, but with an ε₂ of 5.7 that is too damped to count as a plasmon. The lowest zero that is sharp, or has little loss, is the plasmon at 15.22 eV.", "Up to 8 eV, the mean ε₂ of the transitions between bands has a local peak of 11 at 4.0 eV. For light polarised in the direction in which the crystal conducts best, the ε₂ of the transitions between bands is already over 1 at 0.3 eV, the lowest energy that is looked at, so no onset is given. A clear window, in which it stays under 1 just above the plasmon, is looked for only where the plasmon lies under 5 eV.", "At 633 nm, by axis, ε is 2.6 + 8.5i nearly perpendicular to the ab plane, 6.0 + 3.7i along b and 6.9 + 6.8i at 4° from a. Depending on the polarisation, the reflectance runs from 22 to 35%, a contrast of 13 points.", "Between 0.5 and 5 eV, a small sphere of it in water absorbs with its most prominent peak at 1.41 eV, where its cross-section for each volume is 15 μm² per μm³ and ε is −0.63 + 6.2i for the polarisation that absorbs most. By 5 eV that cross-section has risen further, to 61. The sphere's plasmon needs ε₁ near −3.5 and a small ε₂.", "From 0.59 eV to 1.46 eV, ε₁ is negative for one polarisation and positive for another, and that is the widest of several such stretches. But to count as hyperbolic it has to be larger in size than ε₂ in both, and no such range is 0.05 eV wide. Within that stretch it comes nearest at 1.19 eV, where ε is −3.8 + 5.8i at 31° from c and 8.5 + 13i at 49° from a."]}, "run_times": {"this_property": ["r²SCAN single point with independent-particle optics (11 atoms, 240 k-points, 120-point k-mesh for the optics, 167 bands, k·p interpolation between the k-points): 52 s on 16 vCPUs (AMD EPYC)."]}}